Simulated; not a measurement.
{"formula": "La2Rh2Ga3", "space_group": "C2/m", "property": "orbital make-up of the electronic states", "method": {"name": "r²SCAN, with Löwdin's projections of the states", "program": "our DFT code", "known_error": "In our tests on 61 crystals, our DFT code and VASP agreed within 0.05 eV on a centre and 1 point on a share nine times in ten, but another choice of orbitals often changes a share by 10 to 60% of itself, and typically moves a centre by 0.1 eV, or by 0.3 for an early metal's d and 0.7 for a metal's p."}, "notes": ["Our DFT code projects the states on free atoms' orbitals, made orthogonal by Löwdin's method, and our own script averages over energy, so counts and shares are approximate.", "A shell's centre is the mean energy of the middle 80% of its filled states, over all its element's atoms, and its marks are the means around their 10% and 90% points. Its count includes its share of the bonds, so a formally empty shell has one too.", "Energies are from the Fermi level, and states are counted down to −12 eV, or −17 for La 5d, Ga 4s and Ga 4p. A shell may have gaps between its marks, so its centre is a mean and needn't be a level. Weight in a distant band can pull a mark far out, and the centre too.", "Densities of states are of both spins, and are converged to about 5%, except beside narrow peaks and in dips. Those at the Fermi level are averaged over about 0.1 eV, so beside a steep edge they take in its tail.", "The rest of the states lies in shells that aren't named, such as most elements' outer s, or in no orbital, as between the atoms. Most metals' empty p shells aren't projected on, so their neighbours' counts and shares take in part of that weight.", "The d shell of La is wide enough to take in part of the neighbours' states, so its weight in the filled states and at the Fermi level can be too high.", "The f shell of La is empty in the free atom, so its count is mixed in from other states, and its weight in the filled states and at the Fermi level depends much on the projection."], "structure": {"cell": {"a": 10.422, "b": 4.182, "c": 7.344, "beta": 116.17}, "sites": [["La", "4i", 0.3586, 0, 0.234], ["Rh", "4i", 0.374, 0, 0.7901], ["Ga", "2a", 0, 0, 0], ["Ga", "4i", 0.1459, 0, 0.4402]], "relaxed_in": "r²SCAN", "starting_structure": "a calculated one from the Alexandria database"}, "values": {"filled_shells": {"La 5d": {"electrons_per_atom": 2.1, "centre_eV": -2.53, "lower_mark_eV": -6.5, "upper_mark_eV": -0.3}, "La 4f": {"electrons_per_atom": 0.2, "centre_eV": -1.78, "lower_mark_eV": -4.1, "upper_mark_eV": -0.3}, "Rh 4d": {"electrons_per_atom": 8.3, "centre_eV": -2.66, "lower_mark_eV": -4.2, "upper_mark_eV": -1.4}, "Ga 4s": {"electrons_per_atom": 1.1, "centre_eV": -6.68, "lower_mark_eV": -8.5, "upper_mark_eV": -2.5}, "Ga 4p": {"electrons_per_atom": 2.0, "centre_eV": -2.84, "lower_mark_eV": -6.4, "upper_mark_eV": -0.5}}, "states_at_the_fermi_level_per_eV_per_atom": 0.61, "mean_states_per_eV_per_atom_in_ranges_from_the_fermi_level": {"−1.5 to 0 eV": 0.53, "−0.3 to 0 eV": 0.55, "0 to 0.3 eV": 0.6, "0 to 1.5 eV": 0.65}, "shares_at_the_fermi_level_percent": {"La 5d": 35, "Ga 4p": 28, "Rh 4d": 22, "La 4f": 4, "Ga 4s": 3, "the rest": 7}, "states_at_the_fermi_level_per_eV_per_atom_of_its_element": {"La 5d": 0.74, "La 4f": 0.09, "Rh 4d": 0.46, "Ga 4s": 0.048, "Ga 4p": 0.4}}, "ground_state": {"method": "r²SCAN", "program": "our DFT code", "energy_above_hull_meV_per_atom": 61, "magnetic_order": "none"}, "notes_on_the_results": {"notes": ["Within 1.5 eV of the Fermi level the density of states, per eV and atom and averaged over about 0.1 eV, is highest (0.98) at the lower end of that range. Within 1.5 eV of the Fermi level it is lowest (0.42) at −0.65 eV."]}, "run_times": {"this_property": ["Our DFT code, r²SCAN single point with density of states (7 atoms, 10×10×10 k-mesh, 18×18×18 k-mesh for the density of states): 73 s on 16 vCPUs (AMD EPYC)."]}}